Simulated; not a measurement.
{"formula": "YGe", "space_group": "Cmcm", "property": "surface energy and work function", "of": {"face": "(0 0 1)", "termination": "YGe, with YGe at 1.98 Å beneath it as cut"}, "method": {"name": "r²SCAN on a slab", "program": "dft", "known_error": "In our r²SCAN tests, work functions were 0.2 eV too low on average and up to 0.7 (37 faces of 16 crystals), and five elements' mean surface energies within 21% of measurement; compounds' are untested."}, "notes": ["The surface stress is rough: in our test on one face of a metal, it went from 0.8 to 1.9 N/m with the mesh and the thickness.", "The cut breaks 17.4 Y–Ge (2.97 Å), 4.3 Ge–Ge (2.69 Å) and 4.3 Y–Y (3.57 Å) bonds per nm², for the two new faces together.", "The slab is bare and stoichiometric. A learned potential (PET-OMat) chose its cut and starting positions, from which r²SCAN relaxed it. A reconstruction may have been missed, and no other thickness was tried."], "structure": {"cell": {"a": 4.286, "b": 10.728, "c": 3.955}, "sites": [["Y", "4c", 0, 0.1384, 0.25], ["Ge", "4c", 0, 0.4152, 0.25]], "relaxed_in": "r²SCAN", "starting_structure": "a calculated one from the Materials Project", "slab": {"atoms": 16, "thickness_A": 15.8, "surface_cell": {"a": 4.29, "b": 5.78, "gamma": 68.2}}}, "values": {"surface_energy_J_per_m2": 1.11, "work_function_eV": 3.17, "tensile_surface_stress_averaged_over_directions_N_per_m": 2.2, "outer_atoms_move_out_from_slab_middle_A": {"Y": 0.03, "Ge": 0.1}}, "ground_state": {"method": "r²SCAN", "program": "dft", "energy_above_hull_meV_per_atom": 0, "magnetic_order": "none"}, "run_times": {"this_property": ["The learned potential PET-OMat, first guess at the structure, which DFT may not use (4 atoms): 8 s on 4 vCPUs (AMD EPYC).", "The learned potential PET-OMat, screening and relaxations of candidate slabs, 3 runs (at most 112 atoms): from 20 s (1 face) to 64 s (13 faces) on 16 vCPUs (Intel Xeon), summing to 1.8 min.", "r²SCAN relaxation in a fixed cell, 3 runs (cell with vacuum): from 49 s (12 atoms, 90 k-points, 4 steps) to 78 s (16 atoms, 70 k-points, 5 steps) on 16 vCPUs, summing to 3.4 min.", "r²SCAN single point, 3 runs (cell with vacuum): from 20 s (12 atoms, 182 k-points) to 44 s (16 atoms, 140 k-points) on 16 vCPUs (AMD EPYC), summing to 1.7 min.", "r²SCAN single point, 3 runs (4 atoms): from 23 s (2,366 k-points) to 39 s (2,380 k-points) on 4 vCPUs (Intel Xeon), summing to 89 s.", "Together these used 2.0 vCPU-hours.", "These runs were for 3 cuts of its faces together."]}}